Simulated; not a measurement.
{"formula": "Ba2EuSbO6", "space_group": "Fm-3m", "property": "relaxed structure and ground state", "method": {"name": "PBEsol", "program": "dft", "in_general": "The crystal is relaxed with density functional theory in a plane-wave PAW code, using PBEsol, a GGA functional, with spin. DFT starts from a learned potential's guess (PET-MAD or PET-OMat) where that lies near the starting structure, and from the starting structure too where the guess goes far. A few collinear magnetic orders are tried wherever a moment survives, and the relaxation keeps the starting symmetry unless such an order lowers it. All this is at 0 K, for perfectly ordered crystals, without zero-point energy, spin–orbit coupling, a Hubbard U or long-range dispersion forces.", "caveats": ["PBEsol puts Eu's filled 4f levels too high, which narrows the gap of a compound of divalent Eu or closes it, and its volume can be 10% too small.", "The ground state's runs didn't search the filling of the open d or f shell, so a state of lower energy, perhaps with a gap, may have been missed."]}, "notes": ["PBEsol puts Eu's filled 4f levels too high, which narrows the gap of a compound of divalent Eu or closes it, and its volume can be 10% too small."], "caution": "Some of these results are doubtful; see the notes after them.", "structure": {"cell": {"a": 8.477}, "sites": [["Ba", "8c", 0.25, 0.25, 0.25], ["Eu", "4a", 0, 0, 0], ["Sb", "4b", 0.5, 0.5, 0.5], ["O", "24e", 0.2647, 0, 0]], "relaxed_in": "PBEsol", "starting_structure": "a measured one from the Crystallography Open Database", "before_relaxation": {"space_group": "Fm-3m", "cell": {"a": 8.489}, "sites": [["Ba", "8c", 0.25, 0.25, 0.25], ["Eu", "4a", 0, 0, 0], ["Sb", "4b", 0.5, 0.5, 0.5], ["O", "24e", 0.265, 0, 0]]}}, "values": {"volume_Å3_per_atom": 15.23, "density_g_per_cm3": 7.03, "formation_energy_eV_per_atom": -2.575, "band_gap_eV": 0.0, "magnetic_order": "ferromagnetic", "net_spin_moment_μB_per_formula_unit": 6.0, "largest_atomic_spin_moment_μB": 5.9}, "measured": ["Measured at an unlisted temperature: a = 8.489 Å (Zeitschrift für anorganische und allgemeine Chemie 510, 194, 1984; COD 1535913). The relaxed volume is 0.4% smaller. In the measured cell, the relaxed fractional coordinates put every atom within 0.01 Å of its measured place."], "notes_on_the_results": {"notes": ["Relaxed Ba₂EuSbO₆: space group Fm-3m, 10 atoms in the primitive cell, 15.23 Å³ per atom, 7.03 g/cm³", "Neighbours: Ba has 12 O at 3.00 Å [BaO₁₂ cuboctahedron]. Eu has 6 O at 2.24 Å [EuO₆ octahedron]. Sb has 6 O at 1.99 Å [SbO₆ octahedron]. O has 1 Sb at 1.99 Å, 1 Eu at 2.24 Å and 4 Ba at 3.00 Å. The shortest Ba–Eu distance is 3.67 Å and Ba–Sb 3.67 Å.", "Formation energy: −2.575 eV per atom, from bcc Ba (space group Im-3m), bcc Eu (space group Im-3m, antiferromagnetic in PBEsol), rhombohedral Sb (space group R-3m) and O₂ molecules.", "A moment of about 6 μB marks Eu as trivalent, or nearly so. The real trivalent ion has no moment in its ground state, since its orbital moment, which is left out here, cancels its spin. Functionals also tend to put its one empty majority-spin 4f level too low, which can make a gap far too narrow.", "Magnetism: ferromagnetic, with a net moment of 6.00 μB per formula unit (μ₀M = 0.459 T). The moments within atomic spheres, whose radii are about 0.4 of each atom's shortest bond and so grow with it, are Eu 5.90 μB.", "This is the lowest state found from eight collinear starts. On the structure relaxed from parallel spins, rougher runs with fewer k-points give the states these energies in meV per Eu, by the share of Eu–Eu pairs that are opposed: parallel, 0; 1/4 at 5.99 Å, +17.5; half at 5.99 Å, +30; 2/3 at 5.99 Å, +58. With each relaxed and with the full k-points, the best other state of short period lies 29 meV per Eu higher. An order that turns over less often, as with two layers up and two down, or unevenly, as with one spin in four, lies closer to parallel spins, at +17.3 meV per Eu with the full k-points, but isn't counted as the best other state.", "Band gap (PBEsol): none, so it is a metal. The density of states at the Fermi level, averaged over about 0.1 eV, is 0.77 per eV per atom. Its spin polarisation is 100%, in favour of the majority spin. It is a half-metal: the minority spin has a gap of 4.11 eV, with the Fermi level 1.11 eV above the gap's lower edge."], "on_the_method": {"caveats": ["A moment of about 6 μB marks Eu as trivalent, or nearly so. The real trivalent ion has no moment in its ground state, since its orbital moment, which is left out here, cancels its spin. Functionals also tend to put its one empty majority-spin 4f level too low, which can make a gap far too narrow."]}}, "run_times": {"this_calculation": ["PBEsol single point, 11 runs (spin-polarised): from 4 s (10 atoms, 4×4×4 k-mesh) to 11 s (10 atoms, 1,024 k-points) on 4 vCPUs (AMD EPYC), summing to 70 s.", "PBEsol single point, 3 runs (spin-polarised): from 8 s (40 atoms, 64 k-points, light settings) to 25 s (40 atoms, 256 k-points) on 16 vCPUs (AMD EPYC), summing to 42 s.", "PBEsol relaxation (10 atoms, 6×6×6 k-mesh, spin-polarised, 5 steps): 9 s on 4 vCPUs (AMD EPYC).", "PBEsol relaxation, 2 runs (spin-polarised, 4 steps): 10 s (20 atoms, 196 k-points) and 61 s (40 atoms, 256 k-points) on 16 vCPUs.", "PBEsol single point (20 atoms, 64 k-points, spin-polarised, light settings): 31 s on 4 vCPUs (AMD EPYC).", "PBEsol single point with band energies (10 atoms, 1,024 k-points, bands at 68 k-points, spin-polarised): 11 s on 16 vCPUs (AMD EPYC).", "PBEsol single point with band energies (10 atoms, 1,024 k-points, bands at 2 k-points, spin-polarised): 11 s on 4 vCPUs (AMD EPYC).", "Together these used 41 vCPU-minutes."]}}